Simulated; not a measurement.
{"material": "I4/mcm Mo₂B(211) on Pm-3m SrMg(100)", "family": "joints between two conductors", "design": {"substrate": "SrMg", "film": "Mo2B", "fit": 1}, "method": "One abrupt interface between two stoichiometric slabs in vacuum, at 0 K, with the film strained to the substrate. Indices are on the axes of each space group's standard setting. Each crystal was relaxed beforehand in r²SCAN+rVV10 in VASP. The learned potential PET-MAD ranked its faces and endings, and with D3 chose the arrangement, and but for magnetic metals and some other magnets set the film's thinning and inner displacements and each slab's far face, which DFT holds as they are. r²SCAN+rVV10 in our DFT code (PAW, 480 eV, dipole correction) relaxed up to 6 Å on each side of the interface, and the same atoms of each slab alone, for up to three pairs of endings. The values are those of the pair with the highest work of separation less the cost of its two cuts, which is the potential's less what the bare slabs gain in DFT.", "check_against_measurements": {"summary": "The works were compared with published values for 30 pairs. The 6 pairs of solid elements, whose values rest on estimated surface energies, were 0.27 J/m² off (root mean square), but the 24 of a metal on a carbide, nitride or boride, mostly measured as liquid drops and then raised by 28% (the median by which the solid metals' calculated surface energies exceed their liquids' measured surface tensions), were 1.3 J/m² too high on average, and their differences hardly beat predicting none (1.15 against 1.26 J/m²). The work functions of 41 faces, nearly all of elements, were 0.31 eV off, and 0.11 eV too low on average. Works between other compounds, and the distance, are unchecked. About a fifth of the library was added after this comparison: most of its magnets, ordered alloys and semimetals, every crystal of over 24 atoms, and those with Pr, Nd or a noble gas.", "properties": {"work of separation": {"bar": "missed, with an error in a change of 1.18 J/m², against a bar of 0.45 and 1.44 for predicting no change", "least_change_taken_as_resolved": "1.45 J/m²"}, "contact potential": {"bar": "missed, with an error in a change of 0.41 eV, against a bar of 0.30 and 0.82 for predicting no change", "least_change_taken_as_resolved": "0.45 eV"}}}, "warnings": ["Nothing tests how far the two crystals would react in time, or whether this interface could be grown. Other faces, endings or oxygen contents can give very different values."], "caution": "Some of these results are doubtful; see the notes after them.", "substrate": {"formula": "SrMg", "space_group": "Pm-3m", "lattice_lengths_A": [4.179, 4.179, 4.179], "face": "(100)", "cells_in_the_ending": 1, "outer_planes_before_relaxing": "Mg, Sr at 2.1 Å", "on_the_relaxed_bare_face": "each element's outermost atom lies at a depth of 0.0 Å for Mg and 1.9 Å for Sr", "bare_work_function_eV": 3.39}, "film": {"formula": "Mo2B", "space_group": "I4/mcm", "lattice_lengths_A": [5.533, 5.533, 4.753], "face": "(211)", "cells_in_the_ending": 1, "outer_planes_before_relaxing": "MoB, Mo₂ at 0.5 Å, MoB at 1.0 Å, MoB at 2.3 Å", "on_the_relaxed_bare_face": "each element's outermost atom lies at a depth of 0.0 Å for B and 0.2 Å for Mo", "note": "The lattice lengths are the unstrained crystal's, and the bare levels the strained film's.", "bare_work_function_eV": 4.71}, "fit": "2 cells of Mo₂B(211) on 4 of SrMg(100), with [11-3] along [010], in 69.9 Å² and 96 atoms; the film is strained by +3.3% and +2.0% in the plane and −1.5% along its normal", "values": {"work_of_separation_J_per_m2": 2.67, "shortest_distance_across_A": 2.36, "contact_potential_eV": 1.32}, "standard_errors": {}, "definitions": {"work_of_separation_J_per_m2": "The energy to part the interface into two relaxed slabs, with the film still strained.", "shortest_distance_across_A": "The shortest distance between an atom of the substrate and one of the film.", "contact_potential_eV": "The film's work function less the substrate's, on the bare faces that join."}, "search": ["the learned potential PET-MAD, with D3's dispersion, relaxed 32 placings of 2 pairs of endings, and has a work of separation of 2.67 J/m² for this one", "SrMg ends, before relaxing and in one cell of its face, in Mg, Sr at 2.1 Å", "Mo₂B ends, before relaxing and in one cell of its face, in MoB, Mo₂ at 0.5 Å, MoB at 1.0 Å, MoB at 2.3 Å"], "other_endings": ["in the same DFT with SrMg ending in Sr, Mg at 2.1 Å, which ranks 0.67 J/m² behind: contact potential +1.93 eV and work of separation 2.02 J/m², with a bare work function of 2.78 eV for SrMg and B–Sr nearest across (its joined cell's furthest atom, of Sr, moved 0.69 Å)"], "bonding": "shortest distance across 2.36 Å (B–Mg, the film's atom first); contacts within 1.17 times their covalent radii and 0.7 Å of both atoms' shortest: B–Mg 4.3 per nm² at 2.36–2.61 Å, Mo–Mg 20.0 per nm² at 2.68–3.24 Å, B–Sr 2.9 per nm² at 2.95–3.11 Å, Mo–Sr 5.7 per nm² at 3.35–3.54 Å", "structure": {"cell_A": [[-8.358, 0.0, 0.0], [-4.179, -8.358, 0.0], [0.0, 0.0, 36.0]], "symbols": "Sr Mg Sr Mg Sr Mg Sr Mg Sr Mg Sr Mg Sr Mg Sr Mg Sr Mg Sr Mg Sr Mg Sr Mg B Mo Mo Mo Mo B B Mo Mo Mo Mo B B Mo Mo Mo Mo B B Mo Mo Mo Mo B B Mo Mo Mo Mo B B Mo Mo Mo Mo B B Mo Mo Mo Mo B B Mo Mo Mo Mo B B Mo Mo Mo Mo B B Mo Mo Mo Mo B B Mo Mo Mo Mo B B Mo Mo Mo Mo B", "substrate_atoms": 24, "positions_from_the_learned_potential_A": [[-8.36, -4.17, 6.5], [-6.27, -2.09, 8.57], [-8.36, -4.18, 10.63], [-6.31, -2.43, 12.98], [-8.42, -4.61, 15.4], [-7.06, -1.82, 16.22], [-4.18, -4.17, 6.5], [-2.09, -2.09, 8.57], [-4.18, -4.18, 10.63], [-2.07, -2.44, 12.99], [-4.15, -3.76, 15.61], [-1.58, -1.74, 16.25], [-8.36, -8.35, 6.5], [-6.27, -6.27, 8.57], [-4.18, -0.0, 10.63], [-6.3, -5.9, 12.94], [-4.14, -0.0, 15.06], [-5.66, -6.52, 16.3], [-4.18, -8.35, 6.5], [-10.45, -6.27, 8.57], [-0.0, -0.0, 10.63], [-10.41, -5.98, 12.89], [-4.21, -8.28, 14.02], [-10.86, -7.0, 16.54], [-4.94, -8.21, 29.5], [-9.31, -7.67, 29.29], [-6.42, -6.34, 29.2], [-3.68, -6.22, 29.06], [-2.83, -0.83, 28.89], [-5.3, -4.33, 28.98], [-2.61, -4.76, 27.47], [-4.99, -8.27, 27.27], [-10.48, -7.06, 27.13], [-7.65, -6.89, 27.07], [-4.86, -5.64, 26.76], [-3.0, -0.85, 26.59], [-8.9, -1.24, 25.36], [-4.86, -0.55, 25.2], [-6.19, -7.66, 24.9], [-11.81, -7.62, 24.87], [-2.72, -2.13, 24.53], [-4.81, -5.69, 24.35], [-11.03, -6.02, 23.28], [-8.93, -1.22, 23.1], [-4.04, -4.09, 22.74], [-7.55, -8.24, 22.7], [-4.7, -6.97, 22.41], [-2.76, -2.12, 22.26], [-6.58, -6.68, 21.03], [-10.98, -6.06, 20.89], [-1.88, -0.63, 20.58], [-5.36, -4.65, 20.51], [-8.78, -7.61, 20.34], [-4.87, -6.96, 20.13], [-10.59, -7.37, 18.85], [-6.79, -6.7, 18.77], [-3.86, -5.5, 18.5], [-3.17, -1.14, 18.42], [-4.45, -8.26, 18.23], [-8.88, -7.64, 18.07], [-7.03, -4.03, 29.5], [-3.04, -3.49, 29.29], [-8.51, -2.16, 29.2], [-5.77, -2.04, 29.06], [-9.09, -5.01, 28.89], [-7.39, -0.15, 28.98], [-4.7, -0.58, 27.47], [-7.08, -4.09, 27.27], [-4.22, -2.88, 27.13], [-1.38, -2.71, 27.07], [-6.95, -1.46, 26.76], [-9.27, -5.03, 26.59], [-6.81, -5.42, 25.36], [-2.77, -4.73, 25.2], [-8.28, -3.48, 24.9], [-5.54, -3.44, 24.87], [-8.99, -6.31, 24.53], [-6.9, -1.51, 24.35], [-4.76, -1.84, 23.28], [-6.84, -5.4, 23.1], [-10.32, -8.27, 22.74], [-9.65, -4.06, 22.71], [-6.79, -2.79, 22.41], [-9.04, -6.29, 22.27], [-8.67, -2.5, 21.01], [-4.7, -1.89, 20.88], [-8.16, -4.8, 20.6], [-7.46, -0.48, 20.51], [-2.5, -3.42, 20.3], [-6.92, -2.77, 20.14], [-4.26, -3.19, 18.68], [-8.75, -2.57, 18.71], [-5.84, -1.31, 18.52], [-9.42, -5.37, 18.44], [-6.49, -4.05, 18.23], [-2.55, -3.48, 18.05]], "relaxed_positions_A": [[-8.36, -4.17, 6.5], [-6.27, -2.09, 8.57], [-8.36, -4.18, 10.63], [-6.29, -2.49, 13.0], [-8.44, -4.62, 15.35], [-7.05, -1.85, 16.25], [-4.18, -4.17, 6.5], [-2.09, -2.09, 8.57], [-4.18, -4.18, 10.63], [-2.1, -2.48, 13.0], [-4.14, -3.8, 15.62], [-1.6, -1.75, 16.29], [-8.36, -8.35, 6.5], [-6.27, -6.27, 8.57], [-4.18, -0.0, 10.63], [-6.25, -5.89, 12.94], [-4.14, -0.03, 14.95], [-5.68, -6.53, 16.33], [-4.18, -8.35, 6.5], [-10.45, -6.27, 8.57], [-0.0, -0.0, 10.63], [-10.46, -5.97, 12.87], [-4.21, -8.32, 14.04], [-10.82, -7.02, 16.53], [-4.94, -8.19, 29.51], [-9.32, -7.65, 29.31], [-6.42, -6.32, 29.22], [-3.69, -6.21, 29.08], [-2.83, -0.82, 28.91], [-5.31, -4.31, 29.0], [-2.62, -4.74, 27.49], [-5.0, -8.26, 27.29], [-10.49, -7.05, 27.15], [-7.66, -6.87, 27.09], [-4.87, -5.62, 26.78], [-3.0, -0.84, 26.61], [-8.9, -1.23, 25.38], [-4.86, -0.54, 25.22], [-6.19, -7.64, 24.92], [-11.81, -7.61, 24.89], [-2.72, -2.11, 24.55], [-4.81, -5.67, 24.37], [-11.03, -6.01, 23.29], [-8.94, -1.21, 23.11], [-4.04, -4.06, 22.78], [-7.56, -8.26, 22.72], [-4.71, -6.94, 22.41], [-2.72, -2.13, 22.25], [-6.62, -6.66, 21.07], [-10.97, -6.05, 20.92], [-1.91, -0.6, 20.6], [-5.37, -4.64, 20.5], [-8.82, -7.59, 20.35], [-4.9, -6.95, 20.14], [-10.59, -7.37, 18.86], [-6.81, -6.68, 18.81], [-3.83, -5.49, 18.55], [-3.18, -1.13, 18.43], [-4.42, -8.25, 18.26], [-8.88, -7.62, 18.08], [-7.03, -4.01, 29.51], [-3.05, -3.47, 29.31], [-8.51, -2.14, 29.22], [-5.78, -2.03, 29.08], [-9.1, -5.0, 28.91], [-7.4, -0.13, 29.0], [-4.71, -0.56, 27.49], [-7.09, -4.08, 27.29], [-4.22, -2.87, 27.15], [-1.39, -2.69, 27.09], [-6.96, -1.44, 26.78], [-9.27, -5.02, 26.61], [-6.81, -5.4, 25.38], [-2.78, -4.72, 25.22], [-8.28, -3.46, 24.92], [-5.54, -3.43, 24.89], [-8.99, -6.29, 24.55], [-6.9, -1.49, 24.37], [-4.76, -1.83, 23.29], [-6.85, -5.38, 23.11], [-10.31, -8.24, 22.79], [-9.65, -4.07, 22.73], [-6.81, -2.77, 22.42], [-9.0, -6.29, 22.27], [-8.71, -2.48, 21.03], [-4.7, -1.89, 20.91], [-8.17, -4.77, 20.63], [-7.48, -0.47, 20.52], [-2.54, -3.39, 20.31], [-6.94, -2.77, 20.15], [-4.27, -3.19, 18.67], [-8.75, -2.54, 18.73], [-5.83, -1.29, 18.57], [-9.42, -5.36, 18.46], [-6.5, -4.05, 18.25], [-2.54, -3.42, 18.07]], "largest_force_eV_per_A": 0.04}, "notes_on_the_results": {"warnings": ["In the joined cell, through much of the slab of SrMg, some distances between neighbours have changed by about 0.7 Å beyond any strain, so it may no longer have the structure that is named."]}, "run_times": ["structure search with the learned potential PET-MAD and D3 (96 atoms): 190 s on 16 vCPUs (AMD EPYC).", "r²SCAN+rVV10 relaxation of a slab in our DFT code, 3 runs (24 to 96 atoms): 33 to 266 s each on 16 vCPUs (AMD EPYC).", "r²SCAN+rVV10 single point of a slab in our DFT code, 3 runs (24 to 96 atoms): 31 to 400 s each on 16 vCPUs (AMD EPYC).", "r²SCAN+rVV10 relaxation of a slab in our DFT code, 2 runs (72 to 96 atoms): 83 to 119 s each on 16 vCPUs (AMD EPYC).", "r²SCAN+rVV10 single point of a slab in our DFT code, 2 runs (72 to 96 atoms): 67 to 108 s each on 16 vCPUs (AMD EPYC, Intel Xeon)."]}